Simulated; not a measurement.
{"formula": "Mg3Al14O24", "space_group": "Cm", "property": "point defect", "of": {"defect": "Ni on Mg's site", "site": ["Mg", "2a", 0.1724, 0, 0.4174]}, "method": {"name": "HSE06 supercell at one k-point, with the atoms held where r²SCAN left them after a search in PBEsol, and corrected for its size", "program": "VASP 6.6.1, with our DFT code for the band gap and the permittivities, and pydefect 0.10.1 for the correction", "known_error": "Twelve levels of V to Ni in five semiconductors, none an oxide or halide, lay 0.2 eV too near the valence band on average and up to 0.75."}, "notes": ["VASP then ran HSE06 on five of the defect's structures and on the perfect cell, with the atoms held. Those are the states that were stable in r²SCAN or might become so, with any other spin that lay lowest in PBEsol but that neither of the two could hold, and the hybrid hasn't tested any other charge. The valence-band top is the perfect cell's highest level, moved by r²SCAN's step from its k-point to the true top, and the gap of 6.4 eV is HSE06's by our DFT code.", "Where Ni has a partly filled d or f shell, its levels are less sure, since its structures and spins come from semilocal functionals, and a hybrid too can misplace such a shell.", "An electron that might trap itself beside it wasn't sought. Only the nearest neighbours are listed, so longer bonds may be left out.", "The remaining notes are on the crystal's structure and ground state.", "The gap in r²SCAN is typically 20 to 30% too narrow, by our tests."], "caution": "Some of these results are doubtful; see the notes after them.", "structure": {"cell": {"a": 18.573, "b": 5.679, "c": 8.019, "beta": 114.62}, "sites": [["Mg", "2a", 0, 0, 0], ["Mg", "2a", 0.1724, 0, 0.4174], ["Mg", "2a", 0.5067, 0, 0.755], ["Al", "2a", 0.0913, 0, 0.7106], ["Al", "2a", 0.3333, 0, 0.3383], ["Al", "2a", 0.4166, 0, 0.0467], ["Al", "2a", 0.588, 0, 0.2076], ["Al", "2a", 0.668, 0, 0.672], ["Al", "2a", 0.752, 0, 0.3736], ["Al", "2a", 0.8396, 0, 0.0851], ["Al", "2a", 0.9195, 0, 0.5448], ["Al", "4b", 0.004, 0.2481, 0.3804], ["Al", "4b", 0.1732, 0.2453, 0.0374], ["Al", "4b", 0.3337, 0.242, 0.7231], ["O", "2a", 0.0773, 0, 0.462], ["O", "2a", 0.0963, 0, 0.953], ["O", "2a", 0.2467, 0, 0.1356], ["O", "2a", 0.2669, 0, 0.6333], ["O", "2a", 0.4134, 0, 0.8079], ["O", "2a", 0.4235, 0, 0.2989], ["O", "2a", 0.5816, 0, 0.4526], ["O", "2a", 0.5979, 0, 0.9872], ["O", "2a", 0.7517, 0, 0.1263], ["O", "2a", 0.7557, 0, 0.6238], ["O", "2a", 0.9064, 0, 0.7604], ["O", "2a", 0.9242, 0, 0.3048], ["O", "4b", 0.0005, 0.2216, 0.608], ["O", "4b", 0.0052, 0.2798, 0.151], ["O", "4b", 0.1614, 0.2519, 0.7937], ["O", "4b", 0.1711, 0.2807, 0.279], ["O", "4b", 0.3358, 0.2706, 0.4615], ["O", "4b", 0.3471, 0.2528, 0.9654]], "relaxed_in": "r²SCAN", "starting_structure": "a calculated one from the Materials Project"}, "values": {"host_band_gap_eV": 6.43, "stable_charges": [1, 0, -1], "transition_levels": [{"charges": "+1/0", "above_valence_band_eV": 1.31, "below_conduction_band_eV": 5.12}, {"charges": "0/-1", "above_valence_band_eV": 5.04, "below_conduction_band_eV": 1.39}]}, "ground_state": {"method": "r²SCAN", "program": "our DFT code", "energy_above_hull_meV_per_atom": 21, "magnetic_order": "none"}, "notes_on_the_results": {"notes": ["Charges from +2 to −2 were calculated, in a supercell of 82 atoms whose images lie 9.7 Å apart. There, at one mean-value k-point, away from Γ, VASP relaxed 27 defect structures with PBEsol, and then, with r²SCAN, the best at each charge that the defect held. A relaxation stops, often at its first step in the second functional, once it is predicted to gain under 4 meV more in the first or 8 meV in the second, and that gain is counted. One that runs out of steps may have up to 50 meV left. The size correction (after Kumagai and Oba) uses a static permittivity of 8.1 to 8.6 by axis. Of three sites it is on the one that is lowest at a charge of 0, by 0.12 and 0.22 eV in PBEsol. Its other charges were started only there, and on another site its levels may differ.", "As the Fermi level rises through the gap, the defect's charge goes from +1 to 0, then −1. (+1/0) lies 1.31 eV above the valence-band top and 5.12 eV below the conduction-band bottom. (0/−1) lies 5.04 eV above the valence-band top and 1.39 eV below the conduction-band bottom.", "Counting from the valence-band top, the study from r²SCAN's energies, in the same gap, has (+1/0) at 1.87 eV; (0/−1) at 5.02 eV.", "At a charge of 0, with two unpaired electrons and 91% of the atoms' spin on one Ni, it has 4 O at 1.89 to 1.95 Å, where Mg had 4 O at 1.88 to 1.94 Å. At a charge of −1, with one unpaired electron and 94% of the atoms' spin on one Ni, it has 3 O at 1.85 to 1.98 Å, where Mg had 4 O at 1.88 to 1.94 Å (of which 1 O is now 2.39 Å away), and lies 0.4 Å off the site. At a charge of +1, with three unpaired electrons and 72% of the atoms' spin on one Ni, it has 4 O at 1.79 to 1.89 Å, where Mg had 4 O at 1.88 to 1.94 Å.", "In HSE06 some of the charge is in a band at a charge of +2, so that state is left out.", "These further numbers aren't settled. A state at a charge of +2 isn't counted, since some of the charge is in a band. If it is counted, then by HSE06's own states, at +2, +1, 0, −1 and −2, (+2/+1) lies 0.13 eV above the valence-band top. The energy of so spread a hole depends on the cell. At its one k-point, the perfect crystal's highest filled level lies 0.06 eV below the valence-band top, and the hole gains up to 0.17 eV by exchange with itself.", "HSE06 often makes so wide a gap too narrow, by a few tenths of an eV or, in the widest, by over 2 eV, so levels may lie further from one edge or both than is given, and one just inside the true gap may be missed."]}, "run_times": {"this_property": ["Our DFT code, r²SCAN single point (41 atoms, 24 k-points): 41 s on 4 vCPUs (Intel Xeon).", "Our DFT code, HSE06 single point (41 atoms, 16 k-points): 83 s on 16 vCPUs (AMD EPYC).", "Our DFT code, r²SCAN single point with band energies (41 atoms, 48 k-points, bands at 4 k-points): 14 s on 16 vCPUs (AMD EPYC).", "Our DFT code, r²SCAN DFPT Γ-point phonons, permittivity and Born charges with their ground state (41 atoms, 24 k-points, further k-points of its own for the field's response): 1.9 min on 16 vCPUs (AMD EPYC).", "pydefect, finite-size charge corrections, 28 runs: 2 s each on 4 vCPUs (AMD EPYC), summing to 56 s.", "Its runs, timed or not, include those on the perfect crystal, and the semilocal search for the defect's structures."]}}